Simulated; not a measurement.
{"formula": "SrGa2Te4", "space_group": "I422", "property": "second-order optical susceptibility", "method": {"name": "the symmetry of the structure as r²SCAN+rVV10 relaxed it, within 0.03 Å", "program": "dft", "known_error": "It is exact for that structure, but the relaxation can lose a weak distortion, and can't find one that the starting structure's symmetry forbids."}, "notes": ["It is zero at low frequency, since the point group allows only d₁₄ = −d₂₅, which Kleinman's symmetry forbids there. At higher frequencies d₁₄ needn't be zero.", "The values leave out spin–orbit coupling.", "The remaining notes are on the crystal's structure and ground state.", "Without spin–orbit coupling, a narrow gap in r²SCAN+rVV10 of a compound of Sb, Te, Hg or Tl can be too wide as well as too narrow.", "With spin–orbit coupling a gap in r²SCAN+rVV10 is usually too narrow, so it needn't be nearer the real one than the gap without."], "caution": "The crystal's structure or ground state is in some doubt; see the notes after the results.", "values": {"powder_d_pm_per_V": 0.0, "largest_d_with_pump_and_harmonic_polarised_alike_pm_per_V": 0.0}, "structure": {"cell": {"a": 8.256, "c": 6.685}, "sites": [["Sr", "2a", 0, 0, 0], ["Ga", "4c", 0, 0.5, 0], ["Te", "8j", 0.1747, 0.6747, 0.25]], "relaxed_in": "r²SCAN+rVV10", "starting_structure": "a calculated one from the Materials Project"}, "ground_state": {"method": "r²SCAN+rVV10", "program": "dft", "energy_above_hull_meV_per_atom": 11, "magnetic_order": "none"}, "notes_on_the_results": {"notes": ["The remaining notes are on the crystal's structure and ground state.", "The crystal lies 11 meV per atom above another structure of this formula, a measured one (COD 1536651) in space group Cccm."]}}